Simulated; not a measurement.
{"formula": "Ba3SrTe4", "space_group": "Cmmm", "property": "infrared spectrum", "method": {"name": "r²SCAN+rVV10, from the harmonic vibrations at Γ and the Born charges, with the response to a field in r²SCAN", "program": "dft", "known_error": "In our tests of r²SCAN on 200 measured infrared and Raman lines of 41 crystals, half of the frequencies were within 1.6% and nine in ten within 7%, soft ones worst, but no intensity was compared with a measurement."}, "notes": ["By symmetry, the optical modes are 2Ag + 2B1g + B2g + B3g, seen in Raman spectra alone; 4B1u + 5B2u + 5B3u, seen in infrared spectra alone; and Au, seen in neither.", "Only a few kinds of bond are examined in naming a mode's motion, so it may also stretch others.", "The lines are at their harmonic, transverse frequencies. Stability away from Γ wasn't calculated. Intensities are areas, averaged over directions and for a mole of the formula as it's written. A relative one has the largest as 100, and is null where symmetry forbids the line. Brackets give the direction of the field that is absorbed. Only the main shares of the kinetic energy are given.", "The values leave out spin–orbit coupling.", "The remaining notes are on the crystal's structure and ground state.", "The gap in r²SCAN+rVV10 is typically 20 to 30% too narrow, by our tests.", "With spin–orbit coupling a gap in r²SCAN+rVV10 is usually too narrow, so it needn't be nearer the real one than the gap without."], "caution": "Some of these results are doubtful; see the notes after them.", "structure": {"cell": {"a": 9.805, "b": 13.864, "c": 4.901}, "sites": [["Ba", "2a", 0, 0, 0], ["Ba", "4f", 0.25, 0.25, 0.5], ["Sr", "2b", 0.5, 0, 0], ["Te", "4h", 0.2585, 0, 0.5], ["Te", "4i", 0, 0.2543, 0]], "relaxed_in": "r²SCAN+rVV10", "starting_structure": "a calculated one from the Alexandria database"}, "values": {"infrared_active_lines": 14, "strongest_line_cm-1": 101, "its_intensity_km_per_mol": 289, "total_intensity_km_per_mol": 1164, "highest_polar_longitudinal_frequency_cm-1": 148, "lines": [{"frequency_cm-1": 43, "symmetry": "B3u (∥ a)", "relative_intensity": 0, "raman_active": false, "kinetic_energy": "Te 52%, Ba 41%"}, {"frequency_cm-1": 44, "symmetry": "B1u (∥ c)", "relative_intensity": 0, "raman_active": false, "kinetic_energy": "Te 53%, Ba 41%"}, {"frequency_cm-1": 68, "symmetry": "B2u (∥ b)", "relative_intensity": 0, "raman_active": false, "kinetic_energy": "Te 50%, Ba 48%"}, {"frequency_cm-1": 76, "symmetry": "Ag", "relative_intensity": null, "raman_active": true, "kinetic_energy": "Te 100%"}, {"frequency_cm-1": 76, "symmetry": "B1u (∥ c)", "relative_intensity": 5, "raman_active": false, "kinetic_energy": "Ba 60%, Sr 33%"}, {"frequency_cm-1": 77, "symmetry": "B3u (∥ a)", "relative_intensity": 2, "raman_active": false, "kinetic_energy": "Ba 86%"}, {"frequency_cm-1": 77, "symmetry": "B2g", "relative_intensity": null, "raman_active": true, "kinetic_energy": "Te 100%"}, {"frequency_cm-1": 78, "symmetry": "B2u (∥ b)", "relative_intensity": 5, "raman_active": false, "kinetic_energy": "Ba 66%, Sr 24%"}, {"frequency_cm-1": 78, "symmetry": "Au", "relative_intensity": null, "raman_active": false, "kinetic_energy": "Ba 100%"}, {"frequency_cm-1": 89, "symmetry": "B3g", "relative_intensity": null, "raman_active": true, "kinetic_energy": "Te 100%", "motion": "stretches Ba–Te"}, {"frequency_cm-1": 90, "symmetry": "B1g", "relative_intensity": null, "raman_active": true, "kinetic_energy": "Te 100%", "motion": "stretches Ba–Te"}, {"frequency_cm-1": 99, "symmetry": "Ag", "relative_intensity": null, "raman_active": true, "kinetic_energy": "Te 100%"}, {"frequency_cm-1": 99, "symmetry": "B3u (∥ a)", "relative_intensity": 86, "raman_active": false, "kinetic_energy": "Te 41%, Ba 40%, Sr 19%", "motion": "stretches Ba–Te and Sr–Te"}, {"frequency_cm-1": 101, "symmetry": "B2u (∥ b)", "relative_intensity": 100, "raman_active": false, "kinetic_energy": "Te 37%, Sr 33%, Ba 30%"}, {"frequency_cm-1": 102, "symmetry": "B1u (∥ c)", "relative_intensity": 92, "raman_active": false, "kinetic_energy": "Sr 50%, Te 39%", "motion": "stretches Sr–Te"}, {"frequency_cm-1": 107, "symmetry": "B1g", "relative_intensity": null, "raman_active": true, "kinetic_energy": "Te 100%", "motion": "stretches Ba–Te"}, {"frequency_cm-1": 109, "symmetry": "B3u (∥ a)", "relative_intensity": 39, "raman_active": false, "kinetic_energy": "Te 52%, Ba 47%", "motion": "stretches Ba–Te"}, {"frequency_cm-1": 109, "symmetry": "B1u (∥ c)", "relative_intensity": 38, "raman_active": false, "kinetic_energy": "Te 52%, Ba 47%", "motion": "stretches Ba–Te"}, {"frequency_cm-1": 114, "symmetry": "B2u (∥ b)", "relative_intensity": 24, "raman_active": false, "kinetic_energy": "Te 51%, Ba 46%", "motion": "stretches Ba–Te"}, {"frequency_cm-1": 124, "symmetry": "B2u (∥ b)", "relative_intensity": 4, "raman_active": false, "kinetic_energy": "Ba 70%, Sr 29%"}, {"frequency_cm-1": 126, "symmetry": "B3u (∥ a)", "relative_intensity": 6, "raman_active": false, "kinetic_energy": "Sr 54%, Ba 45%", "motion": "stretches Sr–Te"}]}, "ground_state": {"method": "r²SCAN+rVV10", "program": "dft", "energy_above_hull_meV_per_atom": 9, "magnetic_order": "none"}, "notes_on_the_results": {"notes": ["The second strongest line, at 102 cm⁻¹, is 92% as strong as the strongest, so a small error could make them change places.", "The Born charges, as means over directions and each element's atoms, are 2.52 for Ba, 2.40 for Sr and −2.49 for Te."]}, "run_times": {"this_property": ["r²SCAN+rVV10 finite-difference Γ-point phonons with their ground state (8 atoms, 54 k-points): 41 s on 16 vCPUs (AMD EPYC).", "r²SCAN DFPT permittivity and Born charges with their ground state (8 atoms, 54 k-points, further k-points of its own for the field's response): 26 s on 16 vCPUs (AMD EPYC).", "Together these used 18 vCPU-minutes."]}}